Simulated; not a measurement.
{"formula": "Y4ZnSe3", "space_group": "Pm-3m", "property": "orbital make-up of the electronic states", "method": {"name": "r²SCAN, with Löwdin's projections of the states", "program": "our DFT code", "known_error": "In our tests on 61 crystals, our DFT code and VASP agreed within 0.05 eV on a centre and 1 point on a share nine times in ten, but another choice of orbitals often changes a share by 10 to 60% of itself, and typically moves a centre by 0.1 eV, or by 0.3 for an early metal's d and 0.7 for a metal's p."}, "notes": ["Our DFT code projects the states on free atoms' orbitals, made orthogonal by Löwdin's method, and our own script averages over energy, so counts and shares are approximate.", "A shell's centre is the mean energy of the middle 80% of its filled states, over all its element's atoms, and its marks are the means around their 10% and 90% points. Its count includes its share of the bonds, so a formally empty shell has one too.", "In our tests against measurement (in arXiv:1505.05245 and arXiv:2007.11150), r²SCAN put the d states of Zn and Cd 1.6 to 3.2 eV too high.", "Energies are from the Fermi level, and states are counted down to −17 eV. A shell may have gaps between its marks, so its centre is a mean and needn't be a level. Weight in a distant band can pull a mark far out, and the centre too.", "Densities of states are of both spins, and are converged to about 5%, except beside narrow peaks and in dips. Those at the Fermi level are averaged over about 0.1 eV, so beside a steep edge they take in its tail.", "The rest of the states lies in shells that aren't named, such as most elements' outer s, or in no orbital, as between the atoms. Most metals' empty p shells aren't projected on, so their neighbours' counts and shares take in part of that weight.", "The d shell of Y is wide enough to take in part of the neighbours' states, so its weight in the filled states and at the Fermi level can be too high.", "These states are calculated without spin–orbit coupling, which would split Se 4p."], "caution": "The crystal's structure or ground state is in some doubt; see the notes after the results.", "values": {"filled_shells": {"Y 4d": {"electrons_per_atom": 2.3, "centre_eV": -2.6, "lower_mark_eV": null, "upper_mark_eV": -0.3}, "Zn 3d": {"electrons_per_atom": 9.9, "centre_eV": -6.91, "lower_mark_eV": -7.0, "upper_mark_eV": -6.9}, "Se 4p": {"electrons_per_atom": 4.6, "centre_eV": -4.68, "lower_mark_eV": -5.8, "upper_mark_eV": -3.8}}, "states_at_the_fermi_level_per_eV_per_atom": 0.44, "mean_states_per_eV_per_atom_in_ranges_from_the_fermi_level": {"−1.5 to 0 eV": 0.5, "−0.3 to 0 eV": 0.62, "0 to 0.3 eV": 0.29, "0 to 1.5 eV": 0.44}, "shares_at_the_fermi_level_percent": {"Y 4d": 75, "Se 4p": 6, "the rest": 19}, "states_at_the_fermi_level_per_eV_per_atom_of_its_element": {"Y 4d": 0.65, "Zn 3d": 0.012, "Se 4p": 0.07}}, "structure": {"cell": {"a": 5.79}, "sites": [["Y", "1a", 0, 0, 0], ["Y", "3c", 0, 0.5, 0.5], ["Zn", "1b", 0.5, 0.5, 0.5], ["Se", "3d", 0.5, 0, 0]], "relaxed_in": "r²SCAN", "starting_structure": "a calculated one from the Open Quantum Materials Database"}, "ground_state": {"method": "r²SCAN", "program": "our DFT code", "energy_above_hull_meV_per_atom": 26, "magnetic_order": "none"}, "notes_on_the_results": {"notes": ["Part of Y 4d lies far down, among the s bands, which pull its lower mark down to −8.5 eV, so that isn't given as a value.", "Within 1.5 eV of the Fermi level the density of states, per eV and atom and averaged over about 0.1 eV, is highest (1.14) at −0.65 eV. It stays above half of that from −0.88 to −0.12 eV. Unaveraged, it is under 0.002, as in a gap or a very light band, from about −3.28 to −1.18 eV.", "The remaining notes are on the crystal's structure and ground state.", "Another structure of this formula, one from Alexandria in space group I4/mmm, lies 13 meV per atom below the crystal."]}, "run_times": {"this_property": ["Our DFT code, r²SCAN single point with density of states (8 atoms, 6×6×6 k-mesh, 12×12×12 k-mesh for the density of states): 23 s on 4 vCPUs (AMD EPYC)."]}}